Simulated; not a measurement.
{"material": "amorphous Al₅₃B₄₇ oxynitride with 15% N", "family": "silicate glasses and oxynitrides", "design": {"base": "Al", "second": "B", "second_percent": 47, "third": null, "third_percent": 0, "fourth": null, "fourth_percent": 0, "nitrogen": 15}, "nominal_atomic_percent": {"Al": 22.13, "B": 19.62, "N": 8.74, "O": 49.51}, "method": "One cell of this glass, which learned potentials quenched from the melt and DFT then relaxed. One cell's values scatter about the glass's. Springs kept the hot anions from pairing. So fast a quench leaves more disorder than a real glass has, and the composition may really crystallise or unmix. VASP then calculated the cells in r²SCAN+rVV10 at one k-point, without spin. A cell counts as relaxed if no force is over 0.15 eV/Å. A learned potential proposes how the ions follow a strain or a field, and directions in which it slides are pinned. That can leave one cell's modulus a fifth too high. The moduli are Voigt's averages, an upper bound. Neighbours are counted within 1.32 times the cation's usual distance to its three nearest anions, and their means are over the cations. The mean bond length averages each kind of bond's median. The formation energy is from the elements' crystals and molecules, whose runs had their own cutoff and k-meshes, with no correction. The electrons' responses are plain r²SCAN's. The spectrum is of independent electrons on a finer mesh, with the empty bands raised by HSE06's shift. Tauc's line is fitted where α is 30,000 to 200,000 per cm, and no gap is given where it ends well below the cells' lowest transitions. The index is at 633 nm, from ε∞ in a finite field, with that spectrum's dispersion.", "check_against_measurements": {"summary": "Against measurements on dense films and bulk glasses of oxides and oxynitrides, this method's mean error, and its root-mean-square error in a change, were: density 1% low and 5% (45 cases); Young's modulus 18% low and 21% (29 cases); index 1% high and 3% (34 cases); dielectric constant κ 3% low and 37% (76 cases); Tauc gap 13% low and 23% (31 cases, and 1 with no value). Over amorphous materials of all sorts, they were 1% high and 2% for 50 bond lengths, and 1% high and 13% for 53 coordination numbers. No formation energy or thermal conductivity was compared.", "properties": {"density": {"bar": "met", "least_change_taken_as_resolved": "12%"}, "Young's modulus": {"bar": "missed, with an error in a change of 21% (23% among films), against a bar of 11% and 64% for predicting no change", "least_change_taken_as_resolved": "26%"}, "refractive index": {"bar": "missed, with an error in a change of 4.1% among films, against a bar of 3.5% and 19% for predicting no change", "least_change_taken_as_resolved": "7%"}, "dielectric constant κ": {"bar": "missed, with an error in a change of 37% (45% among films), against a bar of 15% and 90% for predicting no change", "least_change_taken_as_resolved": "45%"}, "Tauc gap": {"bar": "missed, with an error in a change of 23%, against a bar of 9% and 39% for predicting no change", "least_change_taken_as_resolved": "26%"}, "mean bond length": {"bar": "missed, with an error in a change of 2.7% among films, against a bar of 2% and 22% for predicting no change", "least_change_taken_as_resolved": "4%"}, "mean coordination number": {"bar": "missed, with an error in a change of 13% (15% among films), against a bar of 10% and 69% for predicting no change", "least_change_taken_as_resolved": "17%"}}}, "atoms_in_the_cell": {"Al": 23, "B": 20, "N": 9, "O": 51}, "density_g_per_cm3": 2.767, "youngs_modulus_gpa": 131.319, "mean_coordination": 3.86, "mean_bond_length_angstrom": 1.669, "formation_energy_ev_per_atom": -2.607, "static_dielectric_constant": 6.573, "refractive_index": 1.684, "tauc_gap_ev": 5.737, "bulk_modulus_gpa": 101.394, "shear_modulus_gpa": 51.131, "electronic_dielectric_constant": 2.789, "hse06_gap_between_levels_at_gamma_ev": 5.495, "failures": [], "structure_from_the_learned_potential": {"cubic_cell_side_angstrom": 10.258, "positions_angstrom": {"Al": [[1.17, 7.012, 3.182], [4.116, 3.675, 1.574], [9.826, 9.418, 3.981], [1.952, 0.375, 8.249], [0.465, 6.207, 0.293], [9.187, 1.378, 7.825], [4.161, 6.258, 3.669], [4.962, 7.901, 5.937], [9.957, 2.105, 2.287], [6.073, 6.639, 8.735], [2.72, 2.619, 7.051], [1.428, 7.687, 6.064], [3.604, 5.591, 6.947], [2.544, 9.973, 5.244], [7.411, 9.929, 5.491], [0.521, 9.056, 1.067], [3.389, 8.76, 1.977], [1.343, 3.23, 9.806], [6.044, 1.9, 7.784], [1.71, 4.788, 4.985], [7.556, 7.167, 3.895], [5.813, 8.682, 0.457], [8.428, 2.601, 9.948]], "B": [[5.92, 2.885, 3.407], [2.659, 8.364, 9.855], [7.634, 4.527, 3.659], [1.045, 5.838, 8.22], [9.238, 1.868, 4.847], [10.082, 3.559, 6.487], [1.078, 4.3, 2.226], [5.68, 8.765, 3.498], [3.826, 1.552, 3.291], [4.202, 3.976, 9.139], [7.025, 3.88, 1.404], [5.722, 9.458, 7.933], [7.834, 6.92, 0.891], [5.316, 1.873, 5.47], [1.88, 0.318, 2.653], [8.228, 0.14, 0.772], [8.858, 6.374, 8.883], [9.819, 9.457, 7.387], [6.279, 3.987, 9.176], [7.907, 4.789, 7.468]], "N": [[5.568, 7.441, 4.214], [2.989, 0.421, 3.648], [2.084, 9.899, 1.445], [7.259, 3.923, 0.023], [1.238, 3.714, 6.37], [8.976, 6.61, 0.042], [0.652, 3.312, 1.287], [7.709, 6.07, 8.104], [5.003, 2.01, 4.041]], "O": [[0.986, 6.423, 4.827], [7.991, 5.571, 4.392], [2.889, 7.434, 3.06], [5.136, 8.86, 2.197], [5.923, 3.143, 1.988], [8.588, 1.533, 1.171], [0.922, 5.71, 1.935], [9.514, 2.205, 6.211], [9.933, 2.674, 9.016], [4.33, 5.107, 2.463], [5.269, 0.388, 8.251], [8.811, 0.594, 4.59], [5.797, 8.465, 8.873], [3.342, 3.844, 0.004], [0.093, 8.259, 2.614], [5.252, 2.909, 9.102], [7.669, 1.61, 8.664], [3.497, 4.136, 7.882], [7.901, 4.436, 2.292], [1.294, 5.072, 9.37], [6.801, 3.558, 4.187], [9.456, 2.746, 3.874], [2.359, 0.825, 6.578], [4.487, 2.345, 6.451], [3.231, 8.415, 5.885], [1.058, 9.095, 4.883], [9.313, 9.664, 0.458], [6.509, 1.378, 6.005], [6.083, 9.074, 6.613], [6.965, 10.005, 0.695], [3.43, 5.433, 5.181], [1.615, 4.067, 3.43], [4.963, 6.635, 7.182], [8.438, 8.468, 4.685], [7.852, 7.266, 2.19], [2.004, 6.365, 7.354], [2.63, 9.161, 8.797], [10.069, 6.32, 8.184], [5.266, 5.079, 9.276], [6.57, 7.046, 0.281], [0.517, 0.642, 2.958], [6.297, 9.782, 4.055], [3.802, 8.098, 0.321], [1.402, 7.753, 0.065], [6.895, 3.864, 7.766], [8.612, 10.003, 6.991], [0.211, 8.378, 7.081], [2.201, 2.044, 8.733], [3.469, 2.201, 2.169], [0.19, 0.166, 8.225], [9.079, 4.428, 6.803]]}}, "structure_relaxed_by_dft": {"cubic_cell_side_angstrom": 10.22, "positions_angstrom": {"Al": [[1.149, 6.998, 3.15], [4.089, 3.66, 1.58], [9.782, 9.394, 3.967], [1.997, 0.349, 8.189], [0.47, 6.168, 0.266], [9.169, 1.355, 7.817], [4.139, 6.262, 3.64], [4.955, 7.859, 5.928], [9.898, 2.119, 2.293], [6.036, 6.618, 8.726], [2.727, 2.608, 7.014], [1.413, 7.653, 6.037], [3.593, 5.571, 6.917], [2.552, 9.91, 5.188], [7.389, 9.892, 5.49], [0.475, 9.011, 1.002], [3.36, 8.842, 2.027], [1.373, 3.2, 9.771], [6.044, 1.926, 7.768], [1.709, 4.768, 4.953], [7.551, 7.116, 3.909], [5.742, 8.648, 0.47], [8.436, 2.617, 9.923]], "B": [[5.892, 2.859, 3.397], [2.669, 8.331, 9.817], [7.644, 4.469, 3.675], [1.049, 5.794, 8.174], [9.192, 1.87, 4.843], [10.048, 3.541, 6.475], [1.068, 4.282, 2.205], [5.672, 8.736, 3.502], [3.829, 1.487, 3.25], [4.173, 3.962, 9.122], [7.009, 3.866, 1.412], [5.69, 9.436, 7.912], [7.805, 6.907, 0.902], [5.308, 1.868, 5.451], [1.846, 0.338, 2.574], [8.153, 0.159, 0.756], [8.815, 6.366, 8.841], [9.776, 9.395, 7.352], [6.25, 3.977, 9.172], [7.859, 4.781, 7.429]], "N": [[5.568, 7.402, 4.212], [3.017, 0.306, 3.542], [2.02, 9.905, 1.355], [7.246, 3.927, 0.032], [1.238, 3.699, 6.345], [8.943, 6.618, 0.038], [0.631, 3.302, 1.268], [7.665, 6.057, 8.063], [4.975, 1.977, 4.022]], "O": [[0.975, 6.396, 4.794], [7.998, 5.523, 4.405], [2.863, 7.44, 3.041], [5.118, 8.831, 2.214], [5.888, 3.146, 1.984], [8.538, 1.545, 1.183], [0.906, 5.695, 1.918], [9.485, 2.18, 6.206], [9.929, 2.647, 8.973], [4.296, 5.106, 2.437], [5.25, 0.414, 8.22], [8.766, 0.598, 4.567], [5.747, 8.436, 8.847], [3.3, 3.811, 0.019], [0.086, 8.266, 2.588], [5.224, 2.894, 9.102], [7.654, 1.618, 8.655], [3.484, 4.124, 7.855], [7.91, 4.375, 2.305], [1.303, 5.027, 9.321], [6.77, 3.524, 4.192], [9.398, 2.771, 3.881], [2.397, 0.817, 6.512], [4.487, 2.364, 6.429], [3.224, 8.362, 5.85], [1.042, 9.071, 4.88], [9.238, 9.654, 0.408], [6.503, 1.378, 5.995], [6.064, 9.044, 6.594], [6.887, 9.988, 0.697], [3.425, 5.415, 5.152], [1.625, 4.044, 3.405], [4.953, 6.6, 7.171], [8.406, 8.439, 4.685], [7.833, 7.224, 2.21], [2.009, 6.351, 7.322], [2.648, 9.079, 8.717], [10.035, 6.271, 8.16], [5.223, 5.072, 9.292], [6.535, 7.024, 0.298], [0.521, 0.679, 2.972], [6.275, 9.762, 4.06], [3.8, 8.125, 0.36], [1.411, 7.712, 0.059], [6.839, 3.849, 7.74], [8.564, 9.963, 6.99], [0.162, 8.293, 7.039], [2.225, 2.012, 8.69], [3.449, 2.173, 2.156], [0.233, 0.149, 8.154], [9.034, 4.401, 6.781]]}}, "run_times": ["melt and quench on the learned potential PET-MAD-S 1.6 (with VASP's single points, to correct its pressure), 6 runs (103 atoms): 4,595 to 6,765 s each on 4 vCPUs (AMD EPYC, Intel Xeon).", "r²SCAN+rVV10 relaxation in VASP, 6 runs (103 atoms): 263 to 413 s each on 16 vCPUs (AMD EPYC, Intel Xeon).", "r²SCAN response to a field in VASP, 4 runs (103 atoms): 659 to 1,118 s each on 16 vCPUs (AMD EPYC, Intel Xeon).", "r²SCAN+rVV10 force constants in VASP, 4 runs (103 atoms): 462 to 672 s each on 16 vCPUs (AMD EPYC, Intel Xeon).", "r²SCAN+rVV10 elastic constants in VASP, 6 runs (103 atoms): 606 to 1,034 s each on 16 vCPUs (AMD EPYC).", "HSE06 levels in VASP, 4 runs (103 atoms): 96 to 214 s each on 16 vCPUs (AMD EPYC).", "r²SCAN optical spectrum in VASP, 4 runs (103 atoms): 327 to 571 s each on 16 vCPUs (AMD EPYC, Intel Xeon)."]}